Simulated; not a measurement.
{"formula": "MgMnCl6", "space_group": "C2", "property": "orbital make-up of the electronic states", "method": {"name": "r²SCAN+U+rVV10 (U = 1.7 eV on Mn), with Löwdin's projections of the states", "program": "our DFT code", "known_error": "In our tests on eleven compounds of Cr to Ni, VASP's U, which acts on other orbitals than our DFT code's, gave the d states 1 to 9 points more of the valence edge, in one made the lowest empty state another band's, and moved the d states' centre up by up to 0.4 eV and the anion's p down by up to 0.6 in the five where those were compared, while another choice of orbitals often changes a share by 10 to 60% of itself."}, "notes": ["Our DFT code projects the states on free atoms' orbitals, made orthogonal by Löwdin's method, and our own script averages over energy, so counts and shares are approximate.", "A shell's centre is the mean energy of the middle 80% of its filled states, over all its element's atoms, and its marks are the means around their 10% and 90% points. Its count includes its share of the bonds, so a formally empty shell has one too.", "Energies are from the valence-band top, and states are counted down to −12 eV, or −17 for Cl 3p. A shell may have gaps between its marks, so its centre is a mean and needn't be a level. Weight in a distant band can pull a mark far out, and the centre too.", "The U lowers the filled states of the shell that it acts on and raises the empty ones, so these figures depend on its size.", "The shares of the highest filled and the lowest empty state are means over any states that are degenerate with them. Those within 0.3 eV can differ, since a flatter band nearby can outweigh that state.", "The rest of the states lies in shells that aren't named, such as most elements' outer s, or in no orbital, as between the atoms. Most metals' empty p shells aren't projected on, so their neighbours' counts and shares take in part of that weight.", "The remaining notes are on the crystal's structure and ground state.", "In our tests on five chlorides and bromides, the gap in r²SCAN with a U was up to 1.5 eV too narrow.", "r²SCAN+U+rVV10 can choose the wrong magnetic order, or give one to a crystal that really has none."], "structure": {"cell": {"a": 6.095, "b": 10.524, "c": 6.076, "beta": 109.06}, "sites": [["Mg", "2a", 0, 0, 0], ["Mn", "2a", 0, 0.3331, 0], ["Cl", "4c", 0.2207, 0.1777, 0.236], ["Cl", "4c", 0.2348, 0.4844, 0.234], ["Cl", "4c", 0.2319, 0.337, 0.7702]], "relaxed_in": "r²SCAN+U+rVV10 (U = 1.7 eV on Mn)", "starting_structure": "a guess, made by putting other elements into another crystal's structure, and relaxing or resizing it with learned potentials"}, "values": {"filled_shells": {"Mn 3d": {"electrons_per_atom": 5.0, "centre_eV": -3.88, "lower_mark_eV": -4.7, "upper_mark_eV": -1.9}, "Cl 3p": {"electrons_per_atom": 5.5, "centre_eV": -1.74, "lower_mark_eV": -3.7, "upper_mark_eV": -0.3}}, "shares_within_0.3_eV_of_the_valence_band_top_percent": {"Cl 3p": 99, "Mn 3d": 1, "the rest": 1}, "shares_within_0.3_eV_of_the_conduction_band_bottom_percent": {"Cl 3p": 62, "Mn 3d": 35, "the rest": 2}, "shares_of_the_highest_filled_state_percent": {"Cl 3p": 99, "Mn 3d": 1}, "shares_of_the_lowest_empty_state_percent": {"Cl 3p": 60, "Mn 3d": 38, "the rest": 3}, "other_spins_edge_below_the_valence_band_top_eV": 0.05, "other_spins_edge_above_the_conduction_band_bottom_eV": 1.79, "top_and_bottom_have_opposite_spins": false}, "ground_state": {"method": "r²SCAN+U+rVV10", "program": "our DFT code", "energy_above_hull_meV_per_atom": 13, "magnetic_order": "ferromagnetic"}, "run_times": {"this_property": ["Our DFT code, r²SCAN+U+rVV10 single point with density of states (8 atoms, 5×5×5 k-mesh, 1,210-point k-mesh for the density of states, spin-polarised): 81 s on 16 vCPUs (Intel Xeon)."]}}